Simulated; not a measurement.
{"formula": "Pb2PaMoO6", "space_group": "C2/m", "property": "magnetic ground state among collinear orders", "method": {"name": "r²SCAN+U (U = 2.7 eV on Mo)", "program": "dft", "known_error": "On oxides and halides with a U in our tests, it told rightly whether a magnet has a net moment or is an antiferromagnet in 158 of 184, missed measured ordered moments by 0.3 μB on average, and gave an order to 10 of 11 that really have none."}, "notes": ["The moments are spins alone, and a site's is that within a sphere whose radius is about 0.4 of its atom's shortest bond. That holds only a third to three quarters of a 4d or 5d ion's spin.", "The values with spin–orbit coupling rest on a further run, with no atom moved and the spins started along c. All the others leave it out.", "Few compounds of Pa have been made, so a missing competing phase is likelier than usual.", "The ground state's two gaps alone don't show whether spin–orbit coupling has inverted the bands.", "The gap in r²SCAN+U may be too narrow, but a U on Mo or W can also open a gap in a crystal that is really a metal."], "caution": "Some of these results are doubtful; see the notes after them.", "structure": {"cell": {"a": 10.164, "b": 5.921, "c": 6.115, "beta": 125.61}, "sites": [["Pb", "4i", 0.2454, 0, 0.7087], ["Pa", "2a", 0, 0, 0], ["Mo", "2d", 0, 0.5, 0.5], ["O", "4i", 0.2497, 0, 0.1717], ["O", "8j", 0.0576, 0.2547, 0.3113]], "relaxed_in": "r²SCAN+U (U = 2.7 eV on Mo)", "starting_structure": "a calculated one from the Alexandria database"}, "values": {"magnetic_order": "antiferromagnetic", "kind_of_order_is_decided_in_this_method": true, "net_moment_μB_per_formula_unit": 0.0, "site_moments_μB": {"Mo": [1.75, -1.75]}, "with_spin_orbit": {"sizes_of_spin_moments_μB": {"Mo": 1.75}}, "without_it_on_the_same_k_points": {"sizes_of_spin_moments_μB": {"Mo": 1.75}}, "list_of_orders": [{"order": "the ground state's order (spins opposed in half of the Mo–Mo pairs at 5.88 Å, all at 5.92 Å, half at 5.98 Å and all at 6.11 Å)", "energy_meV_per_magnetic_atom": -9.0}, {"order": "spins opposed in all of the Mo–Mo pairs at 5.88 Å, none at 5.92 Å, none at 5.98 Å and all at 6.11 Å", "energy_meV_per_magnetic_atom": -8.2}, {"order": "spins opposed in half of the Mo–Mo pairs at 5.88 Å, all at 5.92 Å, half at 5.98 Å and none at 6.11 Å", "energy_meV_per_magnetic_atom": -6.1}, {"order": "spins opposed in all of the Mo–Mo pairs at 5.88 Å, none at 5.92 Å, all at 5.98 Å and none at 6.11 Å", "energy_meV_per_magnetic_atom": -5.8}, {"order": "parallel spins", "energy_meV_per_magnetic_atom": 0}]}, "ground_state": {"method": "r²SCAN+U", "program": "dft", "energy_above_hull_meV_per_atom": 39}, "notes_on_the_results": {"notes": ["By their coarse meshes of k-points, the list's energies can be several meV off.", "Spins are opposed in half of the Mo–Mo pairs at 5.88 Å and in all at 5.92 Å. The spins form alternating (1 1 −1) layers, 4.3 Å apart.", "This is the lowest state found from seven collinear starts. The list's distances and energies, per Mo, are from rougher runs with fewer k-points, on the structure relaxed from parallel spins. With the full k-points, and relaxed only where that promised a gain, this state lies 9.0 meV per Mo below parallel spins. Relaxing this order promised next to no gain, so its structure is the one to which the parallel start relaxed. The list leaves out further states, from −2.0 up."]}}